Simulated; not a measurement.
{"formula": "Cs3PdPb4", "space_group": "Pmmn", "property": "Bader charges", "method": {"name": "r²SCAN, with Bader's analysis of the density", "program": "our DFT code", "known_error": "In our tests on over 100 crystals, our DFT code's and VASP's mean charges of an element differed by 0.01 e in the median, and by about 0.3 e at most, in perchlorates, where our DFT code's match a calculation with all the electrons."}, "notes": ["A Bader charge is not an oxidation state: in a salt it's usually smaller, and in an alloy it also counts how the atoms share the space.", "Our own script averages the atoms' charges, and gives any maximum of the density on a bond between two like atoms of a non-metal or metalloid to those atoms.", "Electrons between the atoms, as in an electride, count as an atom's unless the density has a maximum there.", "The values leave out spin–orbit coupling."], "values": {"mean_charges_e": {"Cs": 0.71, "Pd": -0.67, "Pb": -0.36}, "mean_basin_volumes_Å3": {"Cs": 44.6, "Pd": 30.6, "Pb": 47.2}}, "structure": {"origin_choice": 2, "cell": {"a": 7.762, "b": 14.475, "c": 6.393}, "sites": [["Cs", "2a", 0.25, 0.25, 0.0419], ["Cs", "4e", 0.25, 0.0127, 0.6584], ["Pd", "2b", 0.25, 0.75, 0.8169], ["Pb", "4e", 0.25, 0.6331, 0.1552], ["Pb", "4f", 0.5367, 0.25, 0.5322]], "relaxed_in": "r²SCAN", "starting_structure": "a calculated one from the Alexandria database"}, "ground_state": {"method": "r²SCAN", "program": "our DFT code", "energy_above_hull_meV_per_atom": 43, "magnetic_order": "none"}, "notes_on_the_results": {"notes": ["The remaining notes are on the crystal's structure and ground state.", "Spin–orbit coupling takes the ground state's density of states at the Fermi level from 0.28 to 0.40 per eV per atom."]}, "run_times": {"this_property": ["Our DFT code, r²SCAN single point with Bader charges (16 atoms, 140 k-points): 25 s on 16 vCPUs (Intel Xeon)."]}}